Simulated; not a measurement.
{"formula": "CaSiN2", "space_group": "Cmce", "property": "refractive index and optical absorption", "method": {"name": "r²SCAN by independent particles, moved to HSE06's gap, without excitons, local fields, phonons or spin–orbit coupling", "program": "dft", "known_error": "In our tests on 54 crystals with direct gaps over 1.2 eV, it missed the refractive index measured below the gap by 3% on average, while Abbe numbers were about a quarter too high, and absorption near the edge was often only half the measured."}, "notes": ["The onsets share the error of HSE06's gap. In our tests on 150 semiconductors to which it gave 1 to 4 eV, HSE06 missed the measured gap by 0.3 eV on average, and was up to about 1 eV too narrow in ionic ones.", "The remaining notes are on the crystal's structure and ground state.", "The gap in r²SCAN is typically 20 to 30% too narrow, by our tests."], "structure": {"cell": {"a": 5.403, "b": 10.911, "c": 6.81}, "sites": [["Ca", "8f", 0, 0.1761, 0.0711], ["Si", "8f", 0, 0.0612, 0.6425], ["N", "8e", 0.25, 0.3703, 0.25], ["N", "8f", 0, 0.0984, 0.3911]], "relaxed_in": "r²SCAN", "starting_structure": "a calculated one from the Materials Project"}, "values": {"refractive_index_at_long_wavelengths": 2.08, "electronic_permittivity": 4.34, "refractive_index_at_589_nm": 2.14, "refractive_index_at_589_nm_by_polarisation": {"along a": 2.13, "along b": 2.13, "along c": 2.15}, "birefringence_at_long_wavelengths": 0.028, "birefringence_at_589_nm": 0.025, "abbe_number": 28, "onset_of_direct_absorption_at_1_per_μm_eV": 3.87, "onset_above_band_gap_eV": 0.45, "onset_of_direct_absorption_at_10_per_μm_eV": 4.93, "direct_absorption_at_589_nm_per_μm": 0, "efficiency_of_an_ideal_solar_cell_0.5_μm_thick_by_direct_absorption_percent": 0.3}, "ground_state": {"method": "r²SCAN", "program": "dft", "energy_above_hull_meV_per_atom": 67, "magnetic_order": "none"}, "notes_on_the_results": {"notes": ["Every transition is moved up by 0.71 eV, which makes the least direct gap 3.42 eV, as in HSE06. That is also its band gap.", "The transition across r²SCAN's least direct gap, at Γ, is forbidden or nearly so: its Kane energy 2|p|²/m is under 0.01 eV. The first transition at that point whose mean Kane energy is 1 eV or more lies 1.48 eV higher.", "Direct absorption that is under 1 per μm, but can still matter in a thick piece, begins at the least direct gap of 3.42 eV.", "Some polarisation reaches 1 per μm at 3.80 eV, and at 4.51 eV all of them do, a spread of 0.71 eV. By axis, it is first reached at 3.80 eV along a, 4.51 eV along b and 3.80 eV along c.", "Up to 10 eV, the mean ε₂, smoothed by 0.1 eV, has a peak of 5.8 at 8.6 eV.", "The remaining notes are on the crystal's structure and ground state.", "The crystal lies 67 meV per atom above another structure of this formula, one from our own calculations in space group P2_12_12_1.", "Another structure of this formula, a measured one (COD 4311197) in space group Pbca, lies 53 meV per atom below the crystal."]}, "run_times": {"this_property": ["HSE06 single point with band energies (16 atoms, 90 k-points, bands at 4 k-points): 17 s on 16 vCPUs (AMD EPYC).", "r²SCAN single point with independent-particle optics (16 atoms, 96 k-points, 48-point k-mesh for the optics, 114 bands, k·p interpolation between the k-points): 74 s on 4 vCPUs (Intel Xeon).", "r²SCAN single point with independent-particle optics (16 atoms, 96 k-points, 1 k-point for the optics, 45 empty bands): 20 s on 4 vCPUs (Intel Xeon).", "Together these used 11 vCPU-minutes."]}}